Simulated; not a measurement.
{"molecule": "NbCl5(OMe2)", "what": "The cross section and rate for the ionisation of pentachloro(dimethyl ether)niobium by electrons, with its polarisability, in the gas", "formula": "C2H6Cl5NbO", "ligands": {"OMe2": "dimethyl ether"}, "about": "Each species is calculated as one molecule in vacuum, in its lowest form found. Molecules are chosen to fill series, and some have never been made.", "series": ["The ions of MCl5(OMe2), in the gas", "The ions of NbCl5L (L neutral), in the gas"], "method": {"structure": "The lowest form found of the neutral, a singlet, from starts that the learned potential OrbMol-v2 proposed. It was relaxed in ωB97X-D3(BJ), in PySCF.", "cross_section": "The binary-encounter-Bethe (BEB) model of Kim and Rudd (Phys. Rev. A 50, 3954), a formula with no fitted constant, on the binding and kinetic energies of Hartree–Fock orbitals from PySCF 2.15.1. Those are in def2-TZVP. The level with the largest share (78%) of the orbital that ωB97X-D3(BJ)'s ion lacks is moved to ωB97M-V's vertical ionisation energy, as is any that lies above that, and the others keep Hartree–Fock's energies, which are often too deep. The rates depend strongly on those levels, so they're rougher than the peak. It's the total over all the ions that a collision gives, but leaves out excitation followed by autoionisation. Orbitals of like energies are listed together. Atoms beyond Ne have that basis uncontracted, and SBKJC core potentials, after Huo and Kim (Chem. Phys. Lett. 319, 576). Ionisation from those cores is left out.", "on_G₀W₀'s_levels": "The same sum, on ωB97X-D3(BJ)'s orbitals in that basis, with their binding energies from PySCF's G₀W₀ (density-fitted, by analytic continuation), and with no level moved. Each estimates a band of the photoelectron spectrum, without spin–orbit coupling, though beyond about 20 eV a real band often breaks up into satellites. Levels that DFT puts deeper than 40 eV only keep DFT's energies, and are marked so. A level's make-up is Löwdin's, in the free atoms' orbitals.", "dipole_and_polarisability": "ωB97M-V without its VV10 term, in PySCF, with all electrons in x2c-TZVPPall and diffuse functions. The polarisability is the electronic part alone, from the dipole in small static fields."}, "checks_against_measurements": ["On 1 measured peak cross section of a transition metal's compound, BEB on Hartree–Fock's levels is off by 0.30 Å² (2.0%), but that is too few to judge. BEB on G₀W₀'s levels is off by 9.7%.", "The rates, and the cross sections away from the peak, aren't checked.", "On 23 measured first photoelectron bands of transition metals' compounds (mostly closed shells), G₀W₀ is off by a mean of 0.25 eV (2.6%) and at most 0.7 eV, which passes the limit of 5% that was set beforehand. Their deeper levels aren't checked.", "On 16 measured polarisabilities (of hydrides, halides, three metallocenes and OsO4), ωB97M-V is off by a mean of 0.31 Å³ (3.6%), which passes the limit of 6% that was set beforehand, as do its trends. It had no case like this one, so this counts as unchecked."], "vertical_ionisation_energy_eV": {"ωB97M-V": 10.57, "PBE0-D3(BJ)": 10.08, "r²SCAN-D4": 9.77, "B2GP-PLYP-D3(BJ)": 10.39}, "Hartree–Fock_orbitals_[binding_eV,kinetic_eV,electrons]": [[11.6, 26.0, 2, "moved to the ionisation energy"], [12.3, 25.3, 10], [12.9, 25.2, 2], [13.3, 41.9, 2], [13.7, 25.5, 2], [14.1, 30.4, 2], [14.5, 24.1, 4], [14.6, 29.2, 2], [14.9, 25.5, 2], [15.6, 25.2, 2], [15.7, 28.6, 2], [15.9, 32.8, 4], [16.2, 28.1, 2], [18.9, 43.6, 2], [19.7, 38.4, 4], [25.3, 42.1, 2], [27.6, 40.3, 2], [29.2, 16.3, 6], [29.9, 15.4, 4], [39.4, 68.7, 2], [51.0, 45.9, 6], [80.8, 31.4, 2], [307.9, 436.0, 4], [561.8, 794.4, 2]], "BEB_cross_section_Å²": {"12 eV": 0.187, "15 eV": 2.32, "20 eV": 8.18, "30 eV": 16.6, "50 eV": 23.7, "70 eV": 25.3, "100 eV": 24.7, "200 eV": 19.6, "500 eV": 11.5, "1000 eV": 6.96}, "its_peak": {"eV": 76, "Å²": 25.3}, "BEB_rate_coefficient_for_Maxwellian_electrons_m³_per_s": {"kT = 2 eV": {"value": 3.3e-16, "with_the_methods'_highest_and_lowest_ionisation_energies": [3.3e-16, 3.9e-16]}, "kT = 3 eV": {"value": 3.5e-15, "with_the_methods'_highest_and_lowest_ionisation_energies": [3.5e-15, 3.8e-15]}, "kT = 5 eV": {"value": 2.8e-14, "with_the_methods'_highest_and_lowest_ionisation_energies": [2.8e-14, 2.9e-14]}, "kT = 10 eV": {"value": 1.6e-13, "with_the_methods'_highest_and_lowest_ionisation_energies": [1.6e-13, 1.7e-13]}}, "on_G₀W₀'s_levels": {"G₀W₀_levels_[binding_eV,kinetic_eV,electrons,make-up]": [[10.6, 26.4, 2, "100% Cl 3p"], [11.2, 26.0, 8, "97% Cl 3p"], [11.2, 30.2, 2, "88% Cl 3p"], [11.7, 44.9, 2, "41% O 2p, 36% Cl 3p"], [11.8, 26.5, 2, "91% Cl 3p"], [12.6, 26.3, 4, "88% Cl 3p"], [13.3, 24.0, 6, "70% Cl 3p, 23% Nb 4d"], [13.3, 35.8, 2, "52% Cl 3p"], [14.0, 25.2, 2, "76% Cl 3p"], [14.1, 30.0, 2, "52% Cl 3p, 23% Nb 4d"], [14.5, 33.2, 2, "35% Cl 3p"], [14.6, 31.4, 2, "37% C 2p, 24% H 1s"], [15.3, 28.5, 2, "59% C 2p, 36% H 1s"], [17.5, 35.0, 2, "43% C 2p, 33% O 2p"], [17.5, 44.5, 2, "38% C 2p, 36% O 2p"], [17.9, 37.5, 2, "35% O 2p, 35% C 2p"], [22.6, 43.4, 2, "34% C 2s, 34% H 1s"], [24.4, 16.5, 6, "91% Cl 3s"], [24.5, 41.5, 2, "44% C 2s, 25% H 1s"], [25.0, 15.5, 4, "84% Cl 3s"], [33.4, 68.9, 2, "62% O 2s"], [45.2, 45.6, 6, "98% Nb 4p", "DFT's"], [70.6, 31.4, 2, "97% Nb 4s", "DFT's"], [281.8, 435.6, 4, "99% C 1s", "DFT's"], [525.2, 793.8, 2, "100% O 1s", "DFT's"]], "BEB_cross_section_Å²": {"12 eV": 0.656, "15 eV": 4.32, "20 eV": 11.4, "30 eV": 21.0, "50 eV": 28.5, "70 eV": 29.9, "100 eV": 28.8, "200 eV": 22.5, "500 eV": 13.0, "1000 eV": 7.85}, "its_peak": {"eV": 71, "Å²": 29.9}, "BEB_rate_coefficient_for_Maxwellian_electrons_m³_per_s": {"kT = 2 eV": 5.9e-16, "kT = 3 eV": 5.6e-15, "kT = 5 eV": 3.9e-14, "kT = 10 eV": 2.1e-13}, "agreement": "Its first level, at 10.56 eV, is within 1% of ωB97M-V's vertical ionisation energy. Its peak is 18% above that on Hartree–Fock's levels, and its rate at kT = 3 eV is 58% above theirs."}, "in_ωB97M-V": {"dipole_moment_D": 4.28, "mean_polarisability_Å³": 22.6}, "atoms_in_ωB97X-D3(BJ)_Å": "Nb 0.000 0.000 0.000; Cl -1.926 -0.922 0.888; Cl 1.614 0.961 -1.358; Cl 0.616 -2.085 -0.791; Cl -0.899 2.113 0.313; Cl 1.218 -0.053 1.878; C -2.551 0.666 -2.000; O -1.270 0.022 -1.927; C -0.703 -0.177 -3.230; H -3.196 0.093 -2.683; H -2.429 1.699 -2.362; H -2.985 0.671 -0.996; H 0.202 -0.781 -3.117; H -0.452 0.797 -3.680; H -1.434 -0.712 -3.855", "run_times": ["ωB97X-D3(BJ) relaxations of a neutral species, with its vibrations, and its single points in four functionals and with spin–orbit coupling, and its ions at that structure, its Hartree–Fock orbitals and its dipole in small fields, in PySCF (15 atoms): 2,035 s on 8 vCPUs (AMD EPYC).", "ωB97X-D3(BJ) single points of a neutral and its cation, with the neutral's Hartree–Fock orbitals and G0W0 levels, in PySCF (15 atoms): 375 s on 8 vCPUs (AMD EPYC)."]}